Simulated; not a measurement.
{"series": "Responses to fields and strains: ZrO2 with 1 X on cation sites and 1 anion vacancy, in a cell of 32 formula units, as a (111) film at +3% strain", "what_changes": "the element X", "about": "These values are gathered from the members' own records, and the series may have further members that aren't given here. A pair of members is compared in the methods that have both. The methods disagree on it if two put it in opposite orders, each by more than any stated margin, and it's otherwise too close to tell if one is within that margin. Signs are counted likewise. A percentage is null where the mean size is within the margin. Agreement between methods doesn't show that they're right.", "quantities": [{"quantity": "the polar phase's static permittivity normal to the film", "methods_and_checks": ["DFT, for one domain at 0 K, from structures that the learned potential PET-MAD proposed. Each functional has its own relaxations. Against measurements, the static permittivity of stress-free cells in r²SCAN+rVV10 had errors of −31 to +145% (8 values) in HfO2 and its alloys and −11 to +27% (6 values) in ZrO2 and its alloys."], "members": [{"member": "Sr", "note": "In r²SCAN the polar cell lies 26% of the way from the pure phase to the tetragonal phase, so its piezoelectric constants can be far from an undistorted one's.", "r²SCAN+rVV10": 35.9, "r²SCAN": 37.4, "PBEsol": 38.3, "LDA": 37.1}, {"member": "Mg", "note": "In every method the polar cell lies 25 to 36% of the way from the pure phase to the tetragonal phase, so its piezoelectric constants can be far from an undistorted one's.", "r²SCAN+rVV10": 36.3, "r²SCAN": 33.0, "PBEsol": 36.9, "LDA": 36.2}, {"member": "Ca", "note": "In r²SCAN the polar cell lies 28% of the way from the pure phase to the tetragonal phase, so its piezoelectric constants can be far from an undistorted one's.", "r²SCAN+rVV10": 32.5, "r²SCAN": 34.7, "PBEsol": 34.4, "LDA": 32.6}, {"member": "Ba", "r²SCAN+rVV10": 29.5, "r²SCAN": 32.1, "PBEsol": 31.2, "LDA": 29.1}], "agreement": {"margin": 0.4, "all methods": {"on_each_member's_sign": {"agree": 4, "disagree": 0}, "on_each_pair's_order": {"agree": 4, "disagree": 1, "too_close_to_tell": 1}}, "r²SCAN against r²SCAN+rVV10": {"on_each_member's_sign": {"agree": 4, "disagree": 0}, "on_each_pair's_order": {"agree": 4, "disagree": 1, "too_close_to_tell": 1}, "mean_difference": 0.75, "mean_absolute_difference_as_percent_of_the_mean_size": 7.2, "mean_absolute_difference_in_changes_between_members_as_percent_of_their_mean_size": 77.3}, "PBEsol against r²SCAN+rVV10": {"on_each_member's_sign": {"agree": 4, "disagree": 0}, "on_each_pair's_order": {"agree": 5, "disagree": 0, "too_close_to_tell": 1}, "mean_difference": 1.65, "mean_absolute_difference_as_percent_of_the_mean_size": 4.9, "mean_absolute_difference_in_changes_between_members_as_percent_of_their_mean_size": 23.5}, "LDA against r²SCAN+rVV10": {"on_each_member's_sign": {"agree": 4, "disagree": 0}, "on_each_pair's_order": {"agree": 5, "disagree": 0, "too_close_to_tell": 1}, "mean_difference": 0.2, "mean_absolute_difference_as_percent_of_the_mean_size": 1.3, "mean_absolute_difference_in_changes_between_members_as_percent_of_their_mean_size": 21.0}}}, {"quantity": "the polar phase's e33, in C/m²", "methods_and_checks": ["DFT, for one domain at 0 K, from structures that the learned potential PET-MAD proposed. Each functional has its own relaxations. Signs are for an axis along the polarisation, as counted from the fluorite structure. This quantity wasn't checked against measurements in HfO2 or ZrO2."], "members": [{"member": "Sr", "note": "In r²SCAN the polar cell lies 26% of the way from the pure phase to the tetragonal phase, so its piezoelectric constants can be far from an undistorted one's.", "r²SCAN+rVV10": -1.53, "r²SCAN": -1.68, "PBEsol": -1.46, "LDA": -1.43}, {"member": "Mg", "note": "In every method the polar cell lies 25 to 36% of the way from the pure phase to the tetragonal phase, so its piezoelectric constants can be far from an undistorted one's.", "r²SCAN+rVV10": -1.26, "r²SCAN": -1.52, "PBEsol": -1.13, "LDA": -0.96}, {"member": "Ca", "note": "In r²SCAN the polar cell lies 28% of the way from the pure phase to the tetragonal phase, so its piezoelectric constants can be far from an undistorted one's.", "r²SCAN+rVV10": -1.31, "r²SCAN": -1.49, "PBEsol": -1.28, "LDA": -1.22}, {"member": "Ba", "r²SCAN+rVV10": -1.86, "r²SCAN": -2.38, "PBEsol": -1.81, "LDA": -1.67}], "agreement": {"margin": 0.015, "all methods": {"on_each_member's_sign": {"agree": 4, "disagree": 0}, "on_each_pair's_order": {"agree": 5, "disagree": 1}}, "r²SCAN against r²SCAN+rVV10": {"on_each_member's_sign": {"agree": 4, "disagree": 0}, "on_each_pair's_order": {"agree": 5, "disagree": 1}, "mean_difference": -0.277, "mean_absolute_difference_as_percent_of_the_mean_size": 18.6, "mean_absolute_difference_in_changes_between_members_as_percent_of_their_mean_size": 58.9}, "PBEsol against r²SCAN+rVV10": {"on_each_member's_sign": {"agree": 4, "disagree": 0}, "on_each_pair's_order": {"agree": 6, "disagree": 0}, "mean_difference": 0.07, "mean_absolute_difference_as_percent_of_the_mean_size": 4.7, "mean_absolute_difference_in_changes_between_members_as_percent_of_their_mean_size": 15.8}, "LDA against r²SCAN+rVV10": {"on_each_member's_sign": {"agree": 4, "disagree": 0}, "on_each_pair's_order": {"agree": 6, "disagree": 0}, "mean_difference": 0.17, "mean_absolute_difference_as_percent_of_the_mean_size": 11.4, "mean_absolute_difference_in_changes_between_members_as_percent_of_their_mean_size": 35.6}}}, {"quantity": "the polar phase's d33 with its plane clamped, in pm/V", "methods_and_checks": ["DFT, for one domain at 0 K, from structures that the learned potential PET-MAD proposed. Each functional has its own relaxations. Signs are for an axis along the polarisation, as counted from the fluorite structure. This quantity wasn't checked against measurements in HfO2 or ZrO2."], "members": [{"member": "Sr", "note": "In r²SCAN the polar cell lies 26% of the way from the pure phase to the tetragonal phase, so its piezoelectric constants can be far from an undistorted one's.", "r²SCAN+rVV10": 10.04, "r²SCAN": 11.37, "PBEsol": 12.68, "LDA": 12.22}, {"member": "Mg", "note": "In every method the polar cell lies 25 to 36% of the way from the pure phase to the tetragonal phase, so its piezoelectric constants can be far from an undistorted one's.", "r²SCAN+rVV10": 18.24, "r²SCAN": 9.14, "PBEsol": 7.52, "LDA": 7.52}, {"member": "Ca", "note": "In r²SCAN the polar cell lies 28% of the way from the pure phase to the tetragonal phase, so its piezoelectric constants can be far from an undistorted one's.", "r²SCAN+rVV10": 5.53, "r²SCAN": 6.99, "PBEsol": 6.68, "LDA": 6.78}, {"member": "Ba", "r²SCAN+rVV10": 0.37, "r²SCAN": 0.15, "PBEsol": 0.93, "LDA": 1.96}], "agreement": {"margin": 0.05, "all methods": {"on_each_member's_sign": {"agree": 4, "disagree": 0}, "on_each_pair's_order": {"agree": 5, "disagree": 1}}, "r²SCAN against r²SCAN+rVV10": {"on_each_member's_sign": {"agree": 4, "disagree": 0}, "on_each_pair's_order": {"agree": 5, "disagree": 1}, "mean_difference": -1.63, "mean_absolute_difference_as_percent_of_the_mean_size": 35.4, "mean_absolute_difference_in_changes_between_members_as_percent_of_their_mean_size": 57.2}, "PBEsol against r²SCAN+rVV10": {"on_each_member's_sign": {"agree": 4, "disagree": 0}, "on_each_pair's_order": {"agree": 5, "disagree": 1}, "mean_difference": -1.59, "mean_absolute_difference_as_percent_of_the_mean_size": 44.1, "mean_absolute_difference_in_changes_between_members_as_percent_of_their_mean_size": 70.0}, "LDA against r²SCAN+rVV10": {"on_each_member's_sign": {"agree": 4, "disagree": 0}, "on_each_pair's_order": {"agree": 5, "disagree": 1}, "mean_difference": -1.42, "mean_absolute_difference_as_percent_of_the_mean_size": 46.1, "mean_absolute_difference_in_changes_between_members_as_percent_of_their_mean_size": 67.2}}}, {"quantity": "the tetragonal phase's static permittivity normal to the film, with its fourfold axis at about 55° to the film's normal", "methods_and_checks": ["DFT, for one domain at 0 K, from structures that the learned potential PET-MAD proposed. Each functional has its own relaxations. Against measurements, the static permittivity of stress-free cells in r²SCAN+rVV10 had errors of −31 to +145% (8 values) in HfO2 and its alloys and −11 to +27% (6 values) in ZrO2 and its alloys."], "members": [{"member": "Sr", "note": "In every method the tetragonal cell has distorted with the cell's own period, and only 11 to 22% of the Hf and Zr that could have eight bonds keep them. That can halve its permittivity.", "r²SCAN+rVV10": 26.1, "r²SCAN": 26.3}, {"member": "Mg", "note": "In every method the tetragonal cell has distorted with the cell's own period, and only 22% of the Hf and Zr that could have eight bonds keep them. That can halve its permittivity.", "r²SCAN+rVV10": 25.3, "PBEsol": 26.5, "LDA": 24.1}, {"member": "Ca", "note": "In every method the tetragonal cell has distorted with the cell's own period, and only 22 to 29% of the Hf and Zr that could have eight bonds keep them. That can halve its permittivity. The tetragonal phase's ions don't respond linearly to fields of ±1 MV/cm in r²SCAN+rVV10, so its linear values may hold only for much smaller ones.", "r²SCAN+rVV10": 29.2, "PBEsol": 29.9, "LDA": 25.9}, {"member": "Ba", "note": "In every method the tetragonal cell has distorted with the cell's own period, and only 7 to 22% of the Hf and Zr that could have eight bonds keep them. That can halve its permittivity. The tetragonal phase's ions don't respond linearly to fields of ±1 MV/cm in r²SCAN+rVV10, so its linear values may hold only for much smaller ones.", "r²SCAN+rVV10": 27.1, "r²SCAN": 25.9, "PBEsol": 26.7, "LDA": 25.7}], "agreement": {"margin": 0.3, "all methods": {"on_each_member's_sign": {"agree": 4, "disagree": 0}, "on_each_pair's_order": {"agree": 1, "disagree": 1, "too_close_to_tell": 2}}, "PBEsol against r²SCAN+rVV10": {"on_each_member's_sign": {"agree": 3, "disagree": 0}, "on_each_pair's_order": {"agree": 2, "disagree": 0, "too_close_to_tell": 1}, "mean_difference": 0.5, "mean_absolute_difference_as_percent_of_the_mean_size": 2.8, "mean_absolute_difference_in_changes_between_members_as_percent_of_their_mean_size": 41.0}, "LDA against r²SCAN+rVV10": {"on_each_member's_sign": {"agree": 3, "disagree": 0}, "on_each_pair's_order": {"agree": 2, "disagree": 0, "too_close_to_tell": 1}, "mean_difference": -1.97, "mean_absolute_difference_as_percent_of_the_mean_size": 7.2, "mean_absolute_difference_in_changes_between_members_as_percent_of_their_mean_size": 53.8}, "r²SCAN against r²SCAN+rVV10": {"on_each_member's_sign": {"agree": 2, "disagree": 0}, "on_each_pair's_order": {"agree": 0, "disagree": 1}, "mean_difference": -0.5, "mean_absolute_difference_as_percent_of_the_mean_size": 2.6, "mean_absolute_difference_in_changes_between_members_as_percent_of_their_mean_size": 140.0}}}, {"quantity": "the monoclinic phase's static permittivity normal to the film, with its long axis (when stress-free) at about 55° to the film's normal, its twofold axis at about 55° to the film's normal and the normal within its obtuse angle", "methods_and_checks": ["DFT, for one domain at 0 K, from structures that the learned potential PET-MAD proposed. Each functional has its own relaxations. Against measurements, the static permittivity of stress-free cells in r²SCAN+rVV10 had errors of −31 to +145% (8 values) in HfO2 and its alloys and −11 to +27% (6 values) in ZrO2 and its alloys."], "members": [{"member": "Sr", "r²SCAN+rVV10": 21.9, "r²SCAN": 22.4, "PBEsol": 22.7, "LDA": 21.2}, {"member": "Mg", "r²SCAN+rVV10": 20.8, "r²SCAN": 21.1, "PBEsol": 21.6, "LDA": 20.4}, {"member": "Ca", "r²SCAN+rVV10": 21.6, "r²SCAN": 22.0, "PBEsol": 22.4, "LDA": 21.0}, {"member": "Ba", "r²SCAN+rVV10": 22.2, "r²SCAN": 22.6, "PBEsol": 23.0, "LDA": 21.5}], "agreement": {"margin": 0.2, "all methods": {"on_each_member's_sign": {"agree": 4, "disagree": 0}, "on_each_pair's_order": {"agree": 4, "disagree": 0, "too_close_to_tell": 2}}, "r²SCAN against r²SCAN+rVV10": {"on_each_member's_sign": {"agree": 4, "disagree": 0}, "on_each_pair's_order": {"agree": 5, "disagree": 0, "too_close_to_tell": 1}, "mean_difference": 0.4, "mean_absolute_difference_as_percent_of_the_mean_size": 1.8, "mean_absolute_difference_in_changes_between_members_as_percent_of_their_mean_size": 13.3}, "PBEsol against r²SCAN+rVV10": {"on_each_member's_sign": {"agree": 4, "disagree": 0}, "on_each_pair's_order": {"agree": 6, "disagree": 0}, "mean_difference": 0.8, "mean_absolute_difference_as_percent_of_the_mean_size": 3.7, "mean_absolute_difference_in_changes_between_members_as_percent_of_their_mean_size": 0.0}, "LDA against r²SCAN+rVV10": {"on_each_member's_sign": {"agree": 4, "disagree": 0}, "on_each_pair's_order": {"agree": 5, "disagree": 0, "too_close_to_tell": 1}, "mean_difference": -0.6, "mean_absolute_difference_as_percent_of_the_mean_size": 2.8, "mean_absolute_difference_in_changes_between_members_as_percent_of_their_mean_size": 22.2}}}]}